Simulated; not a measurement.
{"formula": "Tl3BiO3", "space_group": "P2_1/m", "property": "lattice thermal conductivity", "of": {"temperature_K": 300}, "method": {"name": "the phonons' Boltzmann equation with three-phonon, four-phonon and isotope scattering, and wave-like tunnelling between branches, on forces from r²SCAN+rVV10", "program": "The DFT code, phono3py 4.13 and FourPhonon 1.3, with our own scripts for the force constants", "known_error": "In our tests near 300 K, some in PBEsol, crystals that were too anharmonic for this method or had imaginary modes came out at 0.3 to 4 times the measured value."}, "notes": ["The crystal is taken as perfectly ordered, and any mixing of its elements on one kind of site, as in a solid solution, would usually lower the conductivity, and greatly if their masses differ widely.", "An element's sites are numbered in the order in which the structure lists them.", "Wavevectors q are in the reciprocal axes of the conventional cell.", "The vibrations are calculated without spin–orbit coupling, which can shift them with such heavy atoms.", "The remaining notes are on the crystal's structure and ground state.", "The gap in r²SCAN+rVV10 is typically 20 to 30% too narrow, by our tests."], "caution": "Some of these results are doubtful; see the notes after them.", "values": {"conductivity_W_per_m_K": null}, "structure": {"cell": {"a": 8.473, "b": 3.55, "c": 9.782, "beta": 92.02}, "sites": [["Tl", "2e", 0.0752, 0.25, 0.3459], ["Tl", "2e", 0.5883, 0.25, 0.8539], ["Tl", "2e", 0.6635, 0.25, 0.3828], ["Bi", "2e", 0.1689, 0.25, 0.9127], ["O", "2e", 0.1448, 0.25, 0.6924], ["O", "2e", 0.6091, 0.25, 0.1232], ["O", "2e", 0.9883, 0.25, 0.1118]], "relaxed_in": "r²SCAN+rVV10", "starting_structure": "a guess, made by putting other elements into another crystal's structure, and relaxing or resizing it with learned potentials"}, "ground_state": {"method": "r²SCAN+rVV10", "program": "dft", "energy_above_hull_meV_per_atom": 16, "magnetic_order": "none"}, "notes_on_the_results": {"notes": ["The conductivity isn't settled, since at 300 K the calculated widths of its phonons are on average 10.1% of their frequencies, and we trust this perturbation theory only up to 8%. The fitted force constants give no imaginary phonon.", "Much of the heat would pass by tunnelling between modes, which this method overestimates in a crystal of weakly bound layers, chains or molecules. The solution itself came to 0.92 W/(m K), as a mean over directions. That and the figures below may be far off, and count as no values. In our tests, crystals that were too anharmonic mostly came out at 0.4 to 0.9 times their measured conductivities, but CuI at 4 times. The force constants were fitted to the forces in 100 randomly displaced supercells, with Born charges found by perturbation theory with r²SCAN.", "By direction, the solution came to 0.58 W/(m K) along a, 1.65 along b and 0.52 along c, and its principal values are 0.48, 0.63 and 1.65. The lowest lies 33° from c. The lowest isn't settled, since much of it is tunnelling between modes, which this method overestimates across weakly bound layers or chains.", "The heat capacity is 1.82 MJ/(m³ K). In displacements as large as classical thermal motion's, the cubic forces are 21% of the harmonic ones. The strongest bonds set that figure, which says little of a loosely held atom. Over all the modes, most of which carry little heat, the phonons' widths are on average 10.1% of their frequencies. Four-phonon collisions make 15% of the scattering of those that carry the heat.", "Half of the heat is carried by phonons below 23 cm⁻¹, and nine tenths below 188, in a spectrum that reaches 502 and whose widest gap runs from 428 to 459. Half is carried by free paths of over 8.5 nm, in modes that hold 1.6% of the heat capacity. Half is carried by phonons that are faster than 1.1 km/s, and half by those that live longer than 7.4 ps. These medians follow whichever modes still carry the heat, so more scattering can raise them.", "By frequency, in steps of 50 cm⁻¹ from zero, the shares of the heat are 72, 15, 2, 1, 2, 2 and 2%, with 3% above 350. By branch, counted from the lowest at each wavevector, the first 6 carry 23, 20, 19, 2, 2 and 1%, and the other 36 together 34%.", "These are the 8 modes with the largest shares of the heat on this mesh of 595 wavevectors, each with its number of equivalent wavevectors, its frequency, speed and lifetime, and their joint share: branch 3 at q = (0, 1/17, 0), ×2, 15 cm⁻¹, 2.6 km/s, 24 ps, 2.1%; branch 3 at q = (0, 1/17, 1/5), ×4, 17 cm⁻¹, 2.1 km/s, 18 ps, 2.0%; branch 3 at q = (1/7, 0, 0), ×2, 9 cm⁻¹, 1.6 km/s, 61 ps, 2.0%; branch 3 at q = (0, 0, 1/5), ×2, 12 cm⁻¹, 1.7 km/s, 38 ps, 1.9%; branch 3 at q = (1/7, 1/17, 0), ×4, 18 cm⁻¹, 2.3 km/s, 14 ps, 1.7%; branch 2 at q = (1/7, 1/17, 0), ×4, 9 cm⁻¹, 1.1 km/s, 48 ps, 1.4%; branch 2 at q = (0, 1/17, 1/5), ×4, 11 cm⁻¹, 1.3 km/s, 30 ps, 1.4%; branch 2 at q = (0, 1/17, 0), ×2, 7 cm⁻¹, 1.4 km/s, 57 ps, 1.3%. The modes nearest Γ also stand for the longer waves that the mesh misses, so their shares, and those of the lowest frequencies, depend on the mesh. The four-phonon rates are sampled at random, so the lifetime and share of a mode that is scattered mostly that way can be far off.", "It would be 14% higher without four-phonon scattering, the same with one isotope of each element, and 2% lower by relaxation times, which treat every collision as resisting the flow. Tunnelling between modes gives 31% of it, or 0.28 W/(m K), which is left out of the shares of the heat above. Our own correction for the longest sound waves, which phono3py's mesh samples poorly, gives 7% of the conductivity. In grains of 100 nm, whose walls scatter every phonon, it is 0.82 W/(m K), or 89% as much. That includes 0.28 W/(m K) of tunnelling, which was calculated again with the walls' scattering added to the modes' widths. Of the heat in those grains, tunnelling aside, half is carried below 30 cm⁻¹ and nine tenths below 222, and the lowest three branches carry 54%. Tunnelling isn't calculated again for the mean values without four-phonon scattering and with one isotope of each element, but is held at 0.28 W/(m K).", "By the fitted force constants, the lowest optical mode at Γ is 31 cm⁻¹, moving the atoms mostly along b, with 98% of its kinetic energy on Tl (64% on Tl1 and 23% on Tl2); and the lowest mode of the waves that double the cell, at q = (1/2, 0, 1/2), is 7 cm⁻¹, with 84% of its kinetic energy on Tl (36% on Tl3 and 24% on Tl2) and 12% on Bi. Under 40 cm⁻¹ the fit can be off by tens of cm⁻¹, and can hide a weak instability. A mode can be low because its atoms are heavy, so these shares needn't show which atom is held most loosely.", "At 300 K its phonons are strongly damped. Heat then also shifts their frequencies, which is left out, and can change the value by a third or more.", "Its harmonic spectrum, by frozen waves, leaves it unsettled whether any mode is imaginary."]}, "run_times": {"this_property": ["Drawing of randomly displaced supercells: 2 s on 4 vCPUs (AMD EPYC).", "r²SCAN+rVV10 single point, 104 runs: from 5 s (42 atoms, 2×2×2 k-mesh) to 62 s (70 atoms, 18 k-points) on 16 vCPUs, summing to 29 min.", "r²SCAN DFPT permittivity and Born charges with their ground state (14 atoms, 84 k-points, further k-points of its own for the field's response): 47 s on 16 vCPUs (AMD EPYC).", "phono3py and FourPhonon, phonon Boltzmann transport with three-phonon scattering and randomly sampled four-phonon processes, after a fit of force constants to given forces (14 atoms, 595 three-phonon q-points): 5.6 min on 16 vCPUs (Intel Xeon).", "Together these used 9.4 vCPU-hours."]}}